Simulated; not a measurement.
{"material": "amorphous SiO₂/largely crystalline HfO₂ with an oxide layer of 75% P and 25% Ta", "family": "dipole layers between amorphous silica and largely crystalline hafnia", "design": {"dopant": "Ta", "codopant": "P", "share": 75}, "added_cations_1e14_per_cm2": {"P": 5.44, "Ta": 1.81}, "method": "Learned potentials made this structure. NEP89 quenched the two films, and PET-MAD relaxed them, and then, with every mass set to 25 u, melted the middle of the stack at 5000 K, held it at 3200 K for 4.5 ps, cooled it to 1400 K in 9 ps and then to 100 K, and relaxed it. r²SCAN at 500 eV (PAW, Γ point, dipole correction) then relaxed it for up to 12 steps, towards 0.12 eV/Å. Atoms tagged 0 stayed where the potentials put them, and those tagged 2 moved as one body. The undoped stacks' and crystalline oxides' values were calculated beforehand in the DFT code, with the same PAW files. A threshold shift is the vacuum step of a blank, which is the same stack with a layer of HfO₂, less this stack's. In trials with P alone, no chain of bonds joined the silica to the hafnia in 3 of 16 cells. The shift of such a cell is that of two separate faces with the oxide between them, and not of a bonded gate stack.", "check_against_measurements": "This method missed its check: for six elements, differences between mean shifts were 0.32 V off, where 0.25 was allowed and predicting no change gives 0.44. That supports a large change's direction, and not its size. The other quantities are unchecked.", "limits": "There is no silicon channel, gate metal or fixed charge, and the layer was put at the interface by hand. The potentials have no explicit long-range electrostatics. PET-MAD's energies favour large dipoles more than r²SCAN's do, so it probably exaggerates differences between layers. The slab's free faces can set its gap. The melt's height is fixed by an assumed volume for each oxide, which the added thickness mostly repeats.", "note": "This is one small glass. Its step scatters from glass to glass by 0.6 to 1.2 V, depending on the layer, so only the mean of many is a prediction. A state's shares are as the DFT code divides it among the atoms, and another division would give other shares.", "zero_of_the_shifts": "The blank only adds HfO₂ to HfO₂, which should shift nothing, yet its vacuum step lies 0.26 ± 0.05 V from that of the stack with no layer, for an unknown cause. So the zero of these shifts is unsure by about that much, and those from the blank were mostly more negative than the measured ones.", "r2SCAN": {"vacuum_step_hafnia_less_silica_eV": 0.153, "slab_gap_eV": 3.546, "highest_filled_state_shares": {"O": 0.95, "Si": 0.0, "Hf": 0.01, "P": 0.04, "Ta": 0.0}, "lowest_empty_state_shares": {"O": 0.64, "Si": 0.35, "Hf": 0.0, "P": 0.0, "Ta": 0.0}, "threshold_shift_V": -1.83, "largest_force_left_eV_per_angstrom": 0.247, "dopants": {"P": {"effective_coordination_number": 3.8, "oxygen_bond_angstrom": 1.532, "share_of_its_oxygens_on_Si": 0.24, "share_of_its_oxygens_on_Hf": 0.24}, "Ta": {"effective_coordination_number": 3.85, "oxygen_bond_angstrom": 1.852, "share_of_its_oxygens_on_Si": 0.11, "share_of_its_oxygens_on_Hf": 0.22}}, "Si_O_Si_bridges": 45, "oxygens_on_one_Si": 6, "O_O_bonds": 0}, "structure_from_the_learned_potentials": {"cell_angstrom": [10.5, 10.5, 30.0], "elements": "O O O O Si O O Si Si Si O O Si O O O O Si Si O O O O O Si Si O Si O O O O O Si Si Si O Si Si Si Si O O O O O O Si O O O O O O O O O O Si Si Si O O Si O O Si O O O Si O O O Hf O O Hf O O O Hf O O Hf O Hf Hf O O O O Hf Hf Hf O O O Hf Hf O O O O O O O Hf Hf Hf Hf O O Hf Hf O O O O Hf O O Hf Hf O Hf O Hf O O O Hf O O O O O O Hf O O O O O O O O O P O O O O P O O P O O Ta P O O O O O P O Ta O O P", "tags": "0100101111100111011011101001101010000000011100100110101000010000011011102121121212222122211211122112222222111111122211111211211212121212222212111111111111111111111111111111", "positions_angstrom": [[6.782, 2.084, 7.377], [8.496, 8.598, 10.503], [2.41, 1.189, 8.174], [6.141, 0.869, 5.137], [0.555, 6.813, 11.545], [6.708, 7.78, 6.405], [7.772, 0.311, 15.46], [8.962, 2.461, 11.026], [0.17, 4.473, 9.48], [8.198, 7.545, 11.764], [3.182, 4.212, 12.255], [4.824, 8.987, 5.258], [7.979, 6.825, 6.824], [5.006, 2.25, 11.975], [4.759, 6.184, 9.66], [9.684, 2.141, 12.436], [10.348, 5.186, 8.059], [1.827, 1.741, 9.6], [7.645, 8.373, 9.177], [9.706, 1.882, 7.779], [1.165, 3.188, 9.322], [2.788, 10.35, 14.595], [0.692, 5.675, 10.402], [5.014, 4.557, 7.574], [6.257, 1.54, 11.272], [10.426, 5.354, 6.443], [1.465, 5.712, 5.992], [3.219, 5.765, 12.784], [2.236, 9.214, 9.207], [2.702, 5.34, 8.269], [9.409, 3.8, 10.254], [10.083, 3.88, 5.887], [6.982, 6.588, 11.268], [9.359, 0.531, 8.614], [7.016, 2.098, 5.764], [4.957, 0.007, 5.865], [5.346, 5.989, 5.315], [6.513, 0.741, 8.234], [1.21, 9.049, 7.897], [5.143, 7.518, 5.925], [9.977, 2.309, 6.233], [6.116, 8.156, 9.356], [0.917, 0.532, 10.259], [1.806, 6.538, 12.497], [9.336, 6.486, 5.948], [7.905, 10.429, 8.252], [2.802, 1.899, 10.856], [2.366, 6.455, 7.142], [0.948, 1.643, 5.898], [5.411, 8.684, 11.648], [6.027, 1.06, 9.73], [7.331, 5.355, 7.013], [9.534, 6.759, 12.152], [8.602, 1.874, 5.424], [4.213, 3.651, 9.86], [1.222, 7.476, 7.688], [6.362, 3.542, 5.364], [3.753, 7.246, 6.788], [2.174, 0.802, 6.578], [5.442, 7.101, 10.858], [5.979, 4.816, 6.294], [10.334, 9.829, 8.173], [5.356, 10.391, 7.463], [4.13, 4.898, 8.89], [1.809, 9.721, 6.55], [0.638, 8.322, 10.939], [3.788, 3.076, 11.316], [3.577, 0.885, 5.758], [9.04, 1.127, 10.081], [4.46, 6.501, 12.074], [1.593, 9.581, 10.664], [8.545, 7.534, 8.143], [7.648, 5.598, 23.036], [7.713, 1.44, 19.413], [2.396, 6.717, 23.333], [2.318, 7.02, 21.139], [0.514, 6.302, 15.509], [9.398, 1.465, 23.334], [9.178, 9.501, 20.535], [7.646, 8.124, 22.844], [0.508, 7.022, 19.234], [4.146, 4.133, 24.433], [4.138, 2.876, 22.85], [5.896, 8.089, 24.796], [2.396, 1.468, 23.334], [2.374, 9.495, 20.938], [5.898, 6.715, 23.328], [4.145, 9.382, 24.431], [2.399, 5.283, 24.863], [0.724, 1.807, 19.217], [2.493, 8.42, 16.135], [0.643, 8.123, 22.847], [7.611, 8.288, 20.767], [9.589, 0.604, 19.238], [4.165, 3.107, 20.789], [5.899, 5.281, 24.857], [0.644, 2.874, 22.852], [5.868, 4.288, 21.054], [2.32, 0.391, 19.392], [5.897, 1.466, 23.333], [9.397, 2.838, 24.805], [2.394, 8.09, 24.802], [5.896, 0.03, 24.86], [2.397, 0.032, 24.861], [4.146, 0.351, 23.041], [7.646, 2.873, 22.849], [7.677, 4.444, 19.23], [9.349, 5.637, 19.643], [7.671, 3.007, 20.713], [0.675, 3.132, 20.722], [4.141, 8.374, 20.666], [4.733, 4.113, 18.76], [9.386, 6.974, 21.227], [0.646, 9.379, 24.432], [7.647, 9.378, 24.43], [9.397, 0.028, 24.861], [2.534, 4.289, 20.696], [4.196, 6.793, 19.359], [4.089, 9.849, 19.185], [5.826, 0.524, 19.203], [7.622, 6.945, 19.265], [7.647, 0.349, 23.043], [2.185, 5.831, 19.374], [5.979, 5.676, 19.598], [9.396, 8.087, 24.799], [0.602, 8.406, 20.688], [0.518, 4.542, 19.216], [7.648, 4.132, 24.429], [5.739, 2.016, 17.681], [9.396, 5.281, 24.859], [3.606, 3.111, 16.658], [0.647, 4.13, 24.436], [2.443, 1.729, 21.182], [5.895, 2.841, 24.801], [3.797, 1.962, 19.035], [0.647, 0.347, 23.042], [0.649, 5.596, 23.043], [2.395, 2.84, 24.806], [9.398, 6.715, 23.33], [4.138, 8.126, 22.847], [9.5, 1.744, 21.153], [4.146, 5.6, 23.042], [9.478, 0.619, 17.213], [9.376, 4.239, 21.089], [8.418, 2.724, 16.211], [7.404, 2.651, 11.342], [7.59, 8.534, 12.92], [6.75, 9.817, 17.948], [0.106, 2.137, 13.722], [2.434, 9.827, 12.086], [6.775, 7.873, 15.975], [6.734, 0.229, 12.112], [0.673, 9.753, 19.142], [8.818, 1.336, 16.013], [1.262, 1.142, 13.208], [9.92, 1.221, 14.786], [6.272, 9.368, 12.725], [5.64, 9.606, 14.045], [5.909, 6.966, 21.233], [6.399, 9.549, 16.091], [4.466, 2.854, 17.802], [6.02, 9.479, 20.689], [2.554, 5.747, 17.436], [0.649, 9.168, 13.789], [2.278, 0.23, 17.148], [0.605, 3.444, 14.09], [1.683, 10.141, 13.469], [4.473, 9.927, 16.34], [2.193, 6.516, 15.799], [3.311, 5.824, 14.391], [5.777, 1.727, 21.074], [2.973, 9.878, 16.136]]}, "structure_after_r2SCAN": {"cell_angstrom": [10.5, 10.5, 30.0], "elements": "O O O O Si O O Si Si Si O O Si O O O O Si Si O O O O O Si Si O Si O O O O O Si Si Si O Si Si Si Si O O O O O O Si O O O O O O O O O O Si Si Si O O Si O O Si O O O Si O O O Hf O O Hf O O O Hf O O Hf O Hf Hf O O O O Hf Hf Hf O O O Hf Hf O O O O O O O Hf Hf Hf Hf O O Hf Hf O O O O Hf O O Hf Hf O Hf O Hf O O O Hf O O O O O O Hf O O O O O O O O O P O O O O P O O P O O Ta P O O O O O P O Ta O O P", "tags": "0100101111100111011011101001101010000000011100100110101000010000011011102121121212222122211211122112222222111111122211111211211212121212222212111111111111111111111111111111", "positions_angstrom": [[6.782, 2.084, 7.377], [8.5, 8.635, 10.497], [2.41, 1.189, 8.174], [6.141, 0.869, 5.137], [0.578, 6.815, 11.504], [6.708, 7.78, 6.405], [7.663, -0.07, 15.211], [8.976, 2.461, 10.999], [0.117, 4.447, 9.474], [8.224, 7.54, 11.734], [3.117, 4.193, 12.176], [4.824, 8.987, 5.258], [7.979, 6.825, 6.824], [5.005, 2.25, 11.945], [4.763, 6.205, 9.601], [9.947, 2.278, 12.261], [10.348, 5.186, 8.059], [1.806, 1.731, 9.594], [7.658, 8.394, 9.169], [9.706, 1.882, 7.779], [1.124, 3.169, 9.33], [2.788, 10.078, 14.448], [0.648, 5.61, 10.428], [5.014, 4.557, 7.574], [6.269, 1.507, 11.31], [10.426, 5.354, 6.443], [1.465, 5.712, 5.992], [3.272, 5.737, 12.699], [2.275, 9.228, 9.16], [2.702, 5.34, 8.269], [9.29, 3.786, 10.132], [10.083, 3.88, 5.887], [7.051, 6.575, 11.152], [9.359, 0.531, 8.614], [7.016, 2.098, 5.764], [4.957, 0.007, 5.865], [5.346, 5.989, 5.315], [6.513, 0.741, 8.234], [1.21, 9.049, 7.897], [5.143, 7.518, 5.925], [9.977, 2.309, 6.233], [6.129, 8.178, 9.29], [0.899, 0.51, 10.222], [1.924, 6.605, 12.346], [9.336, 6.486, 5.948], [7.905, 10.429, 8.252], [2.804, 1.872, 10.825], [2.366, 6.455, 7.142], [0.948, 1.643, 5.898], [5.378, 8.614, 11.567], [6.068, 1.072, 9.743], [7.331, 5.355, 7.013], [9.571, 6.795, 12.142], [8.602, 1.874, 5.424], [4.222, 3.64, 9.839], [1.222, 7.476, 7.688], [6.362, 3.542, 5.364], [3.753, 7.246, 6.788], [2.174, 0.802, 6.578], [5.489, 7.055, 10.806], [5.979, 4.816, 6.294], [10.334, 9.829, 8.173], [5.356, 10.391, 7.463], [4.13, 4.898, 8.89], [1.809, 9.721, 6.55], [0.64, 8.286, 10.805], [3.782, 3.053, 11.286], [3.577, 0.885, 5.758], [9.03, 1.116, 10.075], [4.58, 6.371, 12.028], [1.588, 9.56, 10.596], [8.545, 7.534, 8.143], [7.285, 5.542, 22.692], [7.359, 1.433, 19.098], [2.033, 6.662, 22.989], [1.968, 6.968, 20.807], [0.344, 6.155, 14.946], [9.035, 1.41, 22.99], [8.815, 9.444, 20.199], [7.283, 8.069, 22.5], [0.152, 6.977, 18.892], [3.783, 4.078, 24.089], [3.775, 2.821, 22.506], [5.533, 8.034, 24.452], [2.033, 1.413, 22.99], [2.002, 9.426, 20.604], [5.535, 6.66, 22.984], [3.782, 9.327, 24.087], [2.036, 5.228, 24.519], [0.379, 1.75, 18.9], [2.156, 8.225, 15.977], [0.28, 8.068, 22.503], [7.251, 8.221, 20.418], [9.227, 0.57, 18.933], [3.805, 3.046, 20.44], [5.536, 5.226, 24.512], [0.281, 2.819, 22.508], [5.504, 4.235, 20.707], [1.97, 0.327, 19.087], [5.534, 1.41, 22.989], [9.034, 2.783, 24.46], [2.031, 8.035, 24.458], [5.533, -0.026, 24.515], [2.034, -0.024, 24.516], [3.783, 0.296, 22.697], [7.283, 2.818, 22.505], [7.33, 4.374, 18.883], [8.983, 5.581, 19.313], [7.308, 2.986, 20.385], [0.324, 3.072, 20.392], [3.778, 8.289, 20.352], [4.485, 3.972, 18.373], [9.02, 6.926, 20.88], [0.283, 9.324, 24.088], [7.284, 9.323, 24.086], [9.034, -0.027, 24.517], [2.191, 4.235, 20.364], [3.822, 6.721, 18.994], [3.774, 9.804, 18.93], [5.531, 0.418, 18.971], [7.249, 6.872, 18.924], [7.284, 0.294, 22.698], [1.809, 5.768, 19.07], [5.618, 5.603, 19.233], [9.033, 8.032, 24.455], [0.224, 8.361, 20.343], [0.15, 4.484, 18.914], [7.285, 4.077, 24.085], [5.327, 1.751, 17.345], [9.032, 5.226, 24.514], [3.354, 2.998, 16.252], [0.284, 4.075, 24.092], [2.093, 1.672, 20.847], [5.532, 2.786, 24.457], [3.362, 1.948, 18.68], [0.284, 0.292, 22.697], [0.286, 5.54, 22.699], [2.032, 2.785, 24.462], [9.035, 6.659, 22.986], [3.775, 8.07, 22.503], [9.153, 1.689, 20.807], [3.782, 5.544, 22.698], [9.157, 0.826, 16.918], [9.006, 4.19, 20.763], [7.83, 2.483, 15.436], [7.457, 2.56, 11.474], [7.533, 8.47, 12.89], [6.625, 9.668, 17.829], [0.102, 2.071, 13.683], [2.44, 9.805, 11.991], [6.751, 7.636, 15.887], [6.64, 0.16, 12.139], [0.31, 9.716, 18.796], [8.492, 1.196, 15.593], [1.318, 1.105, 13.246], [9.698, 1.066, 14.459], [6.201, 9.272, 12.687], [5.486, 9.397, 13.979], [5.537, 6.897, 20.872], [6.277, 9.283, 15.986], [4.133, 2.713, 17.445], [5.666, 9.414, 20.45], [2.12, 5.491, 17.147], [0.552, 9.155, 13.568], [2.148, 0.074, 16.881], [0.57, 3.293, 14.293], [1.656, 10.075, 13.358], [4.305, 9.426, 16.264], [1.948, 6.331, 15.527], [3.32, 5.779, 14.299], [5.404, 1.661, 20.724], [2.828, 9.593, 15.991]]}, "run_times": ["melt and quench of 2 cells with the learned potential PET-MAD, 64 runs (172 atoms): 2,113 to 5,304 s each on 4 vCPUs (AMD EPYC, Intel Xeon).", "r²SCAN relaxation, 128 runs (172 atoms): 117 to 1,075 s each on 16 vCPUs (AMD EPYC, Intel Xeon).", "HSE06 single point, 4 runs (172 atoms): 440 to 732 s each on 16 vCPUs (AMD EPYC, Intel Xeon)."]}